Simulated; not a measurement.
{"formula": "Pt3CuSi5", "space_group": "C2/c", "property": "optical response and colour of a metal", "method": {"name": "r²SCAN", "program": "dft", "known_error": "In our tests on 21 metals, its reflectance near 633 nm missed the measured one by 4 percentage points in the median, but by 19 to 28 in copper, TiN and AuAl₂, and in an earlier test by 38 in VN."}, "notes": ["The spectrum is that of independent particles, without local fields or spin–orbit coupling. The free electrons' damping isn't calculated, but taken as 0.1 eV. The transitions between bands are smeared by 0.1 eV, and their lifetimes, which would smooth peaks and dips, are left out.", "A reflectance is a flat surface's at normal incidence, and the colour is that of its mirror reflection in daylight. They and ε are means over polarisations. The film is free-standing and has that mean ε, and the sunlight is AM1.5G. The sphere is far smaller than the wavelength, and a value for a range is a mean over photon energy.", "The lowest plasmon is taken as the first energy at which ε₁ rises through zero with an ε₂ under 2, or under 5 if that zero is sharp. The strongest peak of energy loss can lie far higher. Over 8 eV ε₁ often grazes zero, so the plasmon can be many eV wide, and another zero could have counted. Its energy hasn't been tested against measurement."], "structure": {"cell": {"a": 13.057, "b": 5.802, "c": 7.782, "beta": 106.79}, "sites": [["Pt", "4a", 0, 0, 0], ["Pt", "8f", 0.1777, 0.4849, 0.3393], ["Cu", "4e", 0, 0.6981, 0.25], ["Si", "4e", 0, 0.2652, 0.25], ["Si", "8f", 0.1604, 0.2424, 0.5895], ["Si", "8f", 0.1626, 0.2386, 0.0734]], "relaxed_in": "r²SCAN", "starting_structure": "a guess, made by putting other elements into another crystal's structure, and relaxing or resizing it with learned potentials"}, "values": {"unscreened_plasma_energy_of_free_electrons_eV": 4.68, "least_unscreened_plasma_energy_over_polarisations_eV": 4.43, "polarisation_of_plasmon_and_onset": "none, as they are those of the mean ε", "lowest_plasmon_eV": 20.18, "interband_onset_eV": null, "reflectance_percent": {"450 nm": 37, "550 nm": 42, "633 nm": 49, "650 nm": 52}, "permittivity_at_633_nm": {"ε1": -3.1, "ε2": 9.6}, "interband_ε2": {"0.5 eV": 104, "0.75 eV": 56, "1 eV": 24, "1.25 eV": 15, "1.5 eV": 11, "2 eV": 9.3, "3 eV": 9.5, "5 eV": 9.2}, "plasmonic_quality_−ε1/ε2_at_633_nm": 0.32, "colour_CIELAB": {"L*": 72, "a*": 3, "b*": 7, "C*": 8}, "sunlight_absorbed_by_an_opaque_piece_percent": 39, "daylight_through_a_10_nm_film_percent": 42, "width_of_hyperbolic_range_eV": 0.0, "absorption_of_a_small_sphere_in_water_um2_per_um3": {"400 to 700 nm": 23, "700 to 1350 nm": 6.6}, "mean_interband_ε2_from_800_to_2500_nm": 36}, "ground_state": {"method": "r²SCAN", "program": "dft", "energy_above_hull_meV_per_atom": 22, "magnetic_order": "none"}, "notes_on_the_results": {"notes": ["The free electrons' plasma energy is 4.68 eV (4.9 at 47° from a, 4.7 at 30° from c and 4.4 along b). The mean ε₁ first rises through zero at 2.33 eV, but with an ε₂ of 9.7 that is too damped to count as a plasmon. The lowest zero that is sharp, or has little loss, is the plasmon at 20.18 eV.", "The mean ε₂ of the transitions between bands is already over 1 at 0.3 eV, the lowest energy that is looked at, so no onset is given. A clear window, in which it stays under 1 just above the plasmon, is looked for only where the plasmon lies under 5 eV.", "At 633 nm, depending on the polarisation, the reflectance runs from 46 to 52%, a contrast of 7 points by the unrounded values.", "The absorption of a small sphere of it in water has no strong, clear peak between 0.5 and 5 eV, but rises to 46 μm² per μm³ by 5 eV. The sphere's plasmon needs ε₁ near −3.5 and a small ε₂.", "From 2.13 eV to 2.52 eV, ε₁ is negative for one polarisation and positive for another, and that is the widest of several such stretches. But to count as hyperbolic it has to be larger in size than ε₂ in both, and no such range is 0.05 eV wide. Within that stretch it comes nearest at 2.25 eV, where ε is −1.4 + 9.5i at 8° from c and 1.4 + 9.0i nearly perpendicular to the bc plane."]}, "run_times": {"this_property": ["r²SCAN single point with independent-particle optics (18 atoms, 240 k-points, 120-point k-mesh for the optics, 210 bands, k·p interpolation between the k-points): 85 s on 16 vCPUs (AMD EPYC)."]}}